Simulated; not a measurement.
{"formula": "BaFePu2N4", "space_group": "Cmcm", "property": "plasma frequency and Fermi velocity", "method": {"name": "r²SCAN", "program": "The DFT code and BoltzTraP2 26.3.1", "known_error": "In our tests on 28 metals, its plasma frequencies missed the measured ones by 13% in the median and were mostly too high, most of all in the magnets Fe and FeSn, at 1.7 and 2.6 times the measured."}, "notes": ["BoltzTraP2 interpolated the bands from 995 irreducible k-points. The sums over the Fermi surface are at 300 K, without spin–orbit coupling. The plasma frequency is Drude's, unscreened. All electrons are taken to have one mean free path λ, which isn't calculated. Correlations that make electrons heavier are left out.", "In reality an actinide's 5f bands are much changed by spin–orbit coupling and by correlation, which are left out, so these figures are only a rough guide wherever those bands reach the Fermi level.", "These are the figures of the magnetic order that is given, and can change much with that order.", "The remaining notes are on the crystal's structure and ground state.", "A partly filled 5f shell has several states in r²SCAN, and a calculation can end in one that is up to 0.1 eV per atom above the lowest, with another gap and another ranking of the magnetic orders. In our tests, r²SCAN's volumes for metals with moments on plutonium ran from 6% too small to 10% too large.", "The ground state's moments on plutonium are the spins alone, without the orbital moments that spin–orbit coupling brings. The real moments on plutonium, and their order, may be quite different, and in many such metals they vanish.", "DFT can miss strong correlation in the 5f bands of plutonium, so the real states at the Fermi level may be quite different.", "r²SCAN can give a metal moments that are too large, or that the real one lacks, and can choose the wrong order."], "caution": "The crystal's structure or ground state is in some doubt; see the notes after the results.", "values": {"plasma_frequency_eV": 0.55, "rms_fermi_velocity_1e5_m_per_s": 0.58, "resistivity_times_mean_free_path_1e-16_ohm_m2": 104, "lowest_plasma_frequency_eV": 0.25, "highest_plasma_frequency_eV": 0.72, "resistivity_times_mean_free_path_along_best_axis_1e-16_ohm_m2": 63.4, "resistivity_times_mean_free_path_along_worst_axis_1e-16_ohm_m2": 438, "spin_polarisation_of_current_percent": 100}, "structure": {"cell": {"a": 3.525, "b": 12.046, "c": 11.746}, "sites": [["Ba", "4c", 0, 0.0944, 0.25], ["Fe", "4c", 0, 0.827, 0.25], ["Pu", "8f", 0, 0.3676, 0.0522], ["N", "4a", 0, 0, 0], ["N", "4c", 0, 0.4107, 0.25], ["N", "8f", 0, 0.2529, 0.6067]], "relaxed_in": "r²SCAN", "starting_structure": "a calculated one from the Alexandria database"}, "ground_state": {"method": "r²SCAN", "program": "dft", "energy_above_hull_meV_per_atom": 0, "magnetic_order": "ferrimagnetic"}, "notes_on_the_results": {"notes": ["The plasma frequency is 0.72 eV along c, 0.57 along a and 0.25 along b, with a root mean square of 0.55.", "The resistivity times λ is 63.4 × 10⁻¹⁶ Ω m² along c, 93.1 along a and 438 along b, with a harmonic mean of 104.", "The mean plasma frequency is 0.55 eV for the majority spin and 0.00 eV for the minority spin, which add in squares. In these sums the two spins have 0.54 and 0.00 states per eV and atom. With one relaxation time, the current's spin polarisation is 100%, in favour of the majority spin.", "The remaining notes are on the crystal's structure and ground state.", "Without a U, r²SCAN may turn an insulating nitride with moments into a metal: in our tests HSE06 opened a gap of over 0.3 eV in 12 of 40 such metals."]}, "run_times": {"this_property": ["r²SCAN single point with band energies, 9 runs (16 atoms, 432 k-points, spin-polarised): from 88 s (bands at 68 k-points) to 4.5 min (bands at 420 k-points) on 16 vCPUs, summing to 20 min.", "BoltzTraP2, band interpolation and Boltzmann transport, 4 runs (16 atoms, 12 bands): from 3 s (165 irreducible k-points) to 11 s (995 irreducible k-points) on 4 vCPUs (Intel Xeon), summing to 23 s.", "Together these used 5.3 vCPU-hours."]}}